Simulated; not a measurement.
{"series": "Core levels after a step on hydroxylated rutile SnO₂(110), with 4.7 terminal OH and 4.7 bridging OH per nm²: GaMe₃ loses one Me after another, the first as it arrives from the gas", "what_changes": "the number of ligands already lost", "about": "These values are gathered from the members' own records, and the series may have further members that aren't given here. A pair of members is compared in the methods that have both. The methods disagree on it if two put it in opposite orders, each by more than any stated margin, and it's otherwise too close to tell if one is within that margin. Signs are counted likewise. A percentage is null where the mean size is within the margin. Agreement between methods doesn't show that they're right.", "quantities": [{"quantity": "Ga 2p3/2 binding energy from the clean face's vacuum level, in eV", "methods_and_checks": ["Plane-wave PAW DFT in VASP 6.6.1, as the difference of total energies with and without a core hole, corrected on a surface for the hole's periodic images. Each functional takes the same structure, which r²SCAN+rVV10 in our DFT code relaxed, mostly from a learned potential's proposal. Each element's binding energies are tied to one measured line, so the functionals' agreement on their size shows little, and it's their changes between members that test them. The runs have a frozen core, and on our test molecules r²SCAN's 2p shifts of Al, Si, P and S were on average 6 to 7% larger than all-electron PySCF's, by up to 0.6 eV, and some metals' were off by as large a share or more. A small shift whose initial- and final-state parts nearly cancel can be off by a larger one. A member with unlike atoms of an element gives the sort that its note names. Unless the quantity names an element, that atom can be of another element from one member to the next, as the one that binds comes first. Outside metals each face has its own zero, its vacuum level, so a change of binding energy between faces includes that of their potentials, and spectra wouldn't show it as it stands. Members can differ in their site and coverage, and their own records have the known errors."], "members": [{"member": "0", "note": "2p3/2 of Ga in C2H6Ga, bonded to 2 C, and to 2 O of the surface; its sort is unchecked against measurements", "r²SCAN": 1122.27, "HSE06": 1122.34, "PBEsol": 1122.07}, {"member": "1", "note": "2p3/2 of Ga in CH3Ga, bonded to C, and to 4 O of the surface; its own record has a doubt; its sort is unchecked against measurements", "r²SCAN": 1123.11, "HSE06": 1123.25, "PBEsol": 1122.84}], "agreement": {"margin": 0.1, "all methods": {"on_each_member's_sign": {"agree": 2, "disagree": 0}, "on_each_pair's_order": {"agree": 1, "disagree": 0}}, "HSE06 against r²SCAN": {"on_each_member's_sign": {"agree": 2, "disagree": 0}, "on_each_pair's_order": {"agree": 1, "disagree": 0}, "mean_difference": 0.105, "mean_absolute_difference_as_percent_of_the_mean_size": 0.0, "mean_absolute_difference_in_changes_between_members_as_percent_of_their_mean_size": 8.3}, "PBEsol against r²SCAN": {"on_each_member's_sign": {"agree": 2, "disagree": 0}, "on_each_pair's_order": {"agree": 1, "disagree": 0}, "mean_difference": -0.235, "mean_absolute_difference_as_percent_of_the_mean_size": 0.0, "mean_absolute_difference_in_changes_between_members_as_percent_of_their_mean_size": 8.3}}}, {"quantity": "C 1s binding energy from the clean face's vacuum level, in eV", "methods_and_checks": ["Plane-wave PAW DFT in VASP 6.6.1, as the difference of total energies with and without a core hole, corrected on a surface for the hole's periodic images. Each functional takes the same structure, which r²SCAN+rVV10 in our DFT code relaxed, mostly from a learned potential's proposal. Each element's binding energies are tied to one measured line, so the functionals' agreement on their size shows little, and it's their changes between members that test them. The runs have a frozen core, and on our test molecules r²SCAN's 2p shifts of Al, Si, P and S were on average 6 to 7% larger than all-electron PySCF's, by up to 0.6 eV, and some metals' were off by as large a share or more. A small shift whose initial- and final-state parts nearly cancel can be off by a larger one. A member with unlike atoms of an element gives the sort that its note names. Unless the quantity names an element, that atom can be of another element from one member to the next, as the one that binds comes first. Outside metals each face has its own zero, its vacuum level, so a change of binding energy between faces includes that of their potentials, and spectra wouldn't show it as it stands. Members can differ in their site and coverage, and their own records have the known errors."], "members": [{"member": "0", "note": "1s of C in C2H6Ga, bonded to 3 H and Ga; its sort is unchecked against measurements", "r²SCAN": 288.62, "HSE06": 288.66, "PBEsol": 288.64}, {"member": "1", "note": "1s of C in CH3Ga, bonded to 3 H and Ga; its own record has a doubt; its sort is unchecked against measurements", "r²SCAN": 289.07, "HSE06": 289.11, "PBEsol": 289.13}], "agreement": {"margin": 0.1, "all methods": {"on_each_member's_sign": {"agree": 2, "disagree": 0}, "on_each_pair's_order": {"agree": 1, "disagree": 0}}, "HSE06 against r²SCAN": {"on_each_member's_sign": {"agree": 2, "disagree": 0}, "on_each_pair's_order": {"agree": 1, "disagree": 0}, "mean_difference": 0.04, "mean_absolute_difference_as_percent_of_the_mean_size": 0.0, "mean_absolute_difference_in_changes_between_members_as_percent_of_their_mean_size": 0.0}, "PBEsol against r²SCAN": {"on_each_member's_sign": {"agree": 2, "disagree": 0}, "on_each_pair's_order": {"agree": 1, "disagree": 0}, "mean_difference": 0.04, "mean_absolute_difference_as_percent_of_the_mean_size": 0.0, "mean_absolute_difference_in_changes_between_members_as_percent_of_their_mean_size": 8.9}}}, {"quantity": "shift from the substrate's own line, of a surface atom that the species has changed, in eV", "methods_and_checks": ["Plane-wave PAW DFT in VASP 6.6.1, as the difference of total energies with and without a core hole, corrected on a surface for the hole's periodic images. Each functional takes the same structure, which r²SCAN+rVV10 in our DFT code relaxed, mostly from a learned potential's proposal. Each element's binding energies are tied to one measured line, so the functionals' agreement on their size shows little, and it's their changes between members that test them. The runs have a frozen core, and on our test molecules r²SCAN's 2p shifts of Al, Si, P and S were on average 6 to 7% larger than all-electron PySCF's, by up to 0.6 eV, and some metals' were off by as large a share or more. A small shift whose initial- and final-state parts nearly cancel can be off by a larger one. A member with unlike atoms of an element gives the sort that its note names. Unless the quantity names an element, that atom can be of another element from one member to the next, as the one that binds comes first. Outside metals each face has its own zero, its vacuum level, so a change of binding energy between faces includes that of their potentials, and spectra wouldn't show it as it stands. Members can differ in their site and coverage, and their own records have the known errors."], "members": [{"member": "0", "note": "1s of surface O bonded to 2 Sn, and to Ga of the species; its sort is unchecked against measurements", "r²SCAN": 0.02, "HSE06": 0.0, "PBEsol": 0.07}, {"member": "1", "note": "1s of surface O bonded to H and Sn, and to Ga of the species; its own record has a doubt; its sort is unchecked against measurements", "r²SCAN": 1.38, "HSE06": 1.36, "PBEsol": 1.33}], "agreement": {"margin": 0.1, "all methods": {"on_each_member's_sign": {"agree": 1, "disagree": 0, "too_close_to_tell": 1}, "on_each_pair's_order": {"agree": 1, "disagree": 0}}, "HSE06 against r²SCAN": {"on_each_member's_sign": {"agree": 1, "disagree": 0, "too_close_to_tell": 1}, "on_each_pair's_order": {"agree": 1, "disagree": 0}, "mean_difference": -0.02, "mean_absolute_difference_as_percent_of_the_mean_size": 2.9, "mean_absolute_difference_in_changes_between_members_as_percent_of_their_mean_size": 0.0}, "PBEsol against r²SCAN": {"on_each_member's_sign": {"agree": 1, "disagree": 0, "too_close_to_tell": 1}, "on_each_pair's_order": {"agree": 1, "disagree": 0}, "mean_difference": 0.0, "mean_absolute_difference_as_percent_of_the_mean_size": 7.1, "mean_absolute_difference_in_changes_between_members_as_percent_of_their_mean_size": 7.4}}}]}